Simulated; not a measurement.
{"formula": "Tl2PdAs2Se6", "space_group": "P-3", "property": "relaxed structure and formation energy", "method": {"name": "r²SCAN+rVV10", "program": "our DFT code"}, "notes": ["A learned potential took the relaxation's first steps, and DFT finished it. No distortion of lower symmetry was looked for, except any that an order of spins or orbitals brings, so the crystal may be unstable against one.", "The values with spin–orbit coupling rest on a further run, with no atom moved. All the others leave it out. In our tests on six compounds, our DFT code and VASP differed by 0.01 eV per atom on average in the coupling's effect on the formation energy.", "The hull is built from a list of measured and predicted phases of these elements, in the same method. Most of those were relaxed by a learned potential and then loosely by DFT, which in a few left the potential's cell as it was.", "In our tests the cohesive energies of 22 transition metals missed by 0.4 eV per atom on average, and a compound carries its elements' errors in proportion.", "Without spin–orbit coupling, which lowers free atoms of Tl, Pb, Bi and Po, the cohesive energy is too high.", "Our list of phases has no other structure of this formula, so none was compared.", "Without spin–orbit coupling, a narrow gap in r²SCAN+rVV10 of a compound of Sb, Te, Hg or Tl can be too wide as well as too narrow."], "caution": "Some of these results are doubtful; see the notes after them.", "structure": {"cell": {"a": 6.808, "c": 7.134}, "sites": [["Tl", "2d", "1/3", "2/3", 0.3925], ["Pd", "1a", 0, 0, 0], ["As", "2d", "1/3", "2/3", 0.9449], ["Se", "6g", 0.1038, 0.3218, 0.7739]], "relaxed_in": "r²SCAN+rVV10", "before_relaxation": {"source": "a calculated one, made by putting other elements into a structure from the Materials Project or the Crystallography Open Database and relaxing it with the learned potential PET-OMat", "space_group": "P-3", "cell": {"a": 6.852, "c": 7.587}, "sites": [["Tl", "2d", "1/3", "2/3", 0.3931], ["Pd", "1a", 0, 0, 0], ["As", "2d", "1/3", "2/3", 0.9562], ["Se", "6g", 0.0938, 0.3246, 0.789]]}}, "values": {"formation_energy_eV_per_atom": -0.277, "energy_above_hull_meV_per_atom": 19, "cohesive_energy_eV_per_atom": 3.14, "band_gap_eV": 0.19, "gap_is_direct": false, "least_direct_gap_eV": 0.4, "density_g_per_cm3": 6.6, "volume_Å3_per_atom": 26.03, "magnetic_order": "none", "formation_energy_with_spin_orbit_eV_per_atom": -0.251, "band_gap_with_spin_orbit_eV": 0.18, "least_direct_gap_with_spin_orbit_eV": 0.39, "dimensions_of_bonding": 3, "is_polar": false, "nearest_neighbours_Å": {"As–Se": 2.4, "Pd–Se": 2.52, "Tl–As": 3.19}, "neighbours": {"Tl": "1 As at 3.19 Å and 6 Se (3 at 3.24 and 3 at 3.42 Å) [3 more Se at 3.97 Å]", "Pd": "6 Se at 2.52 Å [PdSe₆ octahedron, angles 83 to 97°]", "As": "3 Se at 2.40 Å and 1 Tl at 3.19 Å", "Se": "1 As at 2.40 Å, 1 Pd at 2.52 Å (As–Se–Pd 107°) and 2 Tl at 3.24 and 3.42 Å"}, "lowest_mixture_of_other_formulas": [{"formula": "TlAsSe2", "space_group": "P2_1/c", "share_of_atoms": 0.727, "formation_energy_eV_per_atom": -0.285, "structure_is_by_analogy": true}, {"formula": "PdSe2", "space_group": "P-3m1", "share_of_atoms": 0.273, "formation_energy_eV_per_atom": -0.323, "structure_is_by_analogy": true}], "energy_above_that_mixture_meV_per_atom": 19}, "notes_on_the_results": {"notes": ["With a gap as narrow as this crystal's, r²SCAN+rVV10 can put the wrong valley lowest, as it does in Ge.", "Through its 6 Se, Tl shares a face with 1 As, edges with 3 Tl, and corners with 6 Pd and 3 As. Through its 6 Se, Pd shares corners with 12 Tl and 6 As. Through its 3 Se, As shares a face with 1 Tl, and corners with 3 Tl and 3 Pd.", "The formation energy is relative to hcp Tl, fcc Pd (ferromagnetic in r²SCAN+rVV10, unlike the real metal; the moments lower that metal by about 10 meV per Pd atom), grey As and trigonal Se.", "The PdSe₂ in the mixture lies 9 meV per atom below a measured form, which is in space group Pbca (COD 1539273).", "No lower state came from starting with parallel or opposed spins.", "The band gap is indirect, from a point near k = (0.17, −0.11, 0.32) to a point near k = (0.42, −0.37, 0.25). At their nearest, the two edges' k-points lie 0.28 Å⁻¹ apart. The least direct gap lies at a point near k = (0.31, −0.27, 0.2). Here k is in the reciprocal axes of the conventional cell.", "Spin–orbit coupling changes the gap by at most a third, and on average narrows the direct gaps by under a third of the least one, so the bands are taken not to be inverted by it."], "on_the_method": {"known_error": "On compounds with a large volume per atom in our tests, it missed measured formation enthalpies by 0.06 eV per atom and volumes by 1.7% on average. Its competing phases and elements may have used any of our builds. Put on one zero, their energies agreed within 0.13 meV per atom in nine of ten, but about one magnetic run in fifty ended in another state."}}, "run_times": {"relaxation_and_ground_state": ["Our DFT code, r²SCAN+rVV10 single point, 6 runs (11 atoms): from 8 s (4×4×4 k-mesh, light settings) to 23 s (144 k-points) on 4 vCPUs (Intel Xeon), summing to 97 s.", "Our DFT code, r²SCAN+rVV10 single point, 3 runs (22 atoms, 32 k-points, spin-polarised, light settings): 11 to 20 s each on 16 vCPUs (Intel Xeon), summing to 43 s.", "Our DFT code, r²SCAN+rVV10 relaxation, 2 runs (11 atoms): 10 s (150 k-points, 2 steps) and 27 s (81 k-points, 10 steps) on 16 vCPUs (Intel Xeon).", "Our DFT code, r²SCAN+rVV10 single point with band energies, 3 runs (11 atoms, 96 k-points): from 8 s (bands at 42 k-points) to 20 s (bands at 92 k-points) on 16 vCPUs, summing to 40 s.", "Our DFT code, r²SCAN+rVV10+SOC single point with band energies, 2 runs (11 atoms, 4×4×4 k-mesh): 11 s (bands at 11 k-points) and 11 s (with a search for the band edges over many further k-points) on 16 vCPUs.", "Together these used 44 vCPU-minutes."]}}